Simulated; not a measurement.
{"formula": "OsBe4Si", "space_group": "F-43m", "property": "plasma frequency and Fermi velocity", "method": {"name": "r²SCAN", "program": "The DFT code and BoltzTraP2 26.3.1", "known_error": "In our tests on 28 metals, its plasma frequencies missed the measured ones by 13% in the median and were mostly too high, most of all in the magnets Fe and FeSn, at 1.7 and 2.6 times the measured."}, "caution": "Some of these results are doubtful; see the notes after them.", "values": {"plasma_frequency_eV": null, "rms_fermi_velocity_1e5_m_per_s": null, "resistivity_times_mean_free_path_1e-16_ohm_m2": null}, "structure": {"cell": {"a": 6}, "sites": [["Os", "4a", 0, 0, 0], ["Be", "16e", 0.6249, 0.6249, 0.6249], ["Si", "4c", 0.25, 0.25, 0.25]], "relaxed_in": "r²SCAN", "starting_structure": "a calculated one from the Alexandria database"}, "ground_state": {"method": "r²SCAN", "program": "dft", "energy_above_hull_meV_per_atom": 0, "magnetic_order": "none"}, "notes_on_the_results": {"notes": ["BoltzTraP2 interpolated the bands from 816 irreducible k-points. The sums over the Fermi surface are at 300 K, without spin–orbit coupling. The plasma frequency is Drude's, unscreened. All electrons are taken to have one mean free path λ, which isn't calculated. Correlations that make electrons heavier are left out. The figures below failed a check, so they are only a guide, and aren't given as values.", "The plasma frequency is 0.25 eV in all directions. The root-mean-square velocity is 2.77 × 10⁵ m/s. On their own k-mesh, these sums have 0.003 states per eV and atom at the Fermi level.", "The resistivity times λ is 2500 × 10⁻¹⁶ Ω m² in all directions. A product of over 999 isn't given as a value, since it is only rough, and the k-mesh's noise can make it far too low.", "With under 0.02 states per eV and atom at the Fermi level the sums are unsure, since the k-meshes may miss or misjudge such small pockets of carriers. The valence and conduction bands overlap by next to nothing, if at all, so the number of carriers depends strongly on the temperature.", "The remaining notes are on the crystal's structure and ground state.", "The ground state's bands, in r²SCAN, touch or overlap only slightly, and that functional can close a real gap."]}, "run_times": {"this_property": ["r²SCAN single point with band energies, 6 runs (6 atoms, 9×9×9 k-mesh): from 3 s (bands at 56 k-points) to 9 s (bands at 320 k-points) on 4 vCPUs, summing to 32 s.", "r²SCAN single point with band energies (6 atoms, 9×9×9 k-mesh, bands at 816 k-points): 10 s on 16 vCPUs (Intel Xeon).", "BoltzTraP2, band interpolation and Boltzmann transport, 4 runs (6 atoms, 4 bands): from 3 s (56 irreducible k-points) to 11 s (816 irreducible k-points) on 4 vCPUs (AMD EPYC), summing to 22 s.", "Together these used 6.3 vCPU-minutes."]}}